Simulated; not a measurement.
{"formula": "SrCuSbSe3", "space_group": "P2_1/m", "property": "relaxed structure and formation energy", "method": {"name": "r²SCAN+rVV10", "program": "dft", "known_error": "On compounds with a large volume per atom in our tests, it missed measured formation enthalpies by 0.06 eV per atom and volumes by 1.7% on average. Its competing phases and elements may have used any of our builds. Put on one zero, their energies agreed within 0.13 meV per atom in nine of ten, but about one magnetic run in fifty ended in another state."}, "notes": ["A learned potential took the relaxation's first steps, and DFT finished it. No distortion of lower symmetry was looked for, except any that an order of spins or orbitals brings, so the crystal may be unstable against one.", "The values with spin–orbit coupling rest on a further run, with no atom moved. All the others leave it out.", "The hull is built from a list of measured and predicted phases of these elements, in the same method. Most of those were relaxed by a learned potential and then loosely by DFT, which in a few left the potential's cell as it was.", "In our tests the cohesive energies of 22 transition metals missed by 0.4 eV per atom on average, and a compound carries its elements' errors in proportion.", "A label such as Se1 counts that element's sites, in the structure's order.", "Our list of phases has no other structure of this formula, so none was compared.", "r²SCAN+rVV10 puts Cu's and Ag's filled d levels too high, so such a compound's gap is typically 0.6 to 1.1 eV too narrow, and can close."], "values": {"formation_energy_eV_per_atom": -0.914, "energy_above_hull_meV_per_atom": 49, "cohesive_energy_eV_per_atom": 3.74, "band_gap_eV": 0.76, "gap_is_direct": false, "least_direct_gap_eV": 0.8, "density_g_per_cm3": 5.58, "volume_Å3_per_atom": 25.27, "magnetic_order": "none", "formation_energy_with_spin_orbit_eV_per_atom": -0.908, "band_gap_with_spin_orbit_eV": 0.68, "least_direct_gap_with_spin_orbit_eV": 0.72, "dimensions_of_bonding": 3, "is_polar": false, "nearest_neighbours_Å": {"Cu–Se": 2.46, "Sb–Se": 2.84, "Sr–Se": 3.12}, "neighbours": {"Sr": "7 Se at 3.12 to 3.26 Å", "Cu": "4 Se (1 at 2.46, 2 at 2.53 and 1 at 2.55 Å) and 2 Cu at 2.61 Å [CuSe₄ tetrahedron, angles 102 to 117°]", "Sb": "6 Se at 2.84 to 2.88 Å [SbSe₆ octahedron]", "Se1": "1 Cu at 2.55 Å, 2 Sb at 2.86 Å and 3 Sr (2 at 3.18 and 1 at 3.26 Å)", "Se2": "3 Sb (1 at 2.87 and 2 at 2.88 Å) and 2 Sr at 3.15 Å", "Se3": "3 Cu (1 at 2.46 and 2 at 2.53 Å), 1 Sb at 2.84 Å and 2 Sr at 3.12 Å"}, "shortest_distances_of_other_pairs_Å": {"Sr–Cu": 3.31, "Cu–Sb": 3.5}, "lowest_mixture_of_other_formulas": [{"formula": "Sr3Sb4Se9", "space_group": "Pna2_1", "share_of_atoms": 0.667, "formation_energy_eV_per_atom": -1.088, "structure_is_by_analogy": true}, {"formula": "Cu3Se2", "space_group": "P-42_1m", "share_of_atoms": 0.208, "formation_energy_eV_per_atom": -0.182, "structure_is_from": "the Materials Project"}, {"formula": "SrSe", "space_group": "Fm-3m", "share_of_atoms": 0.083, "formation_energy_eV_per_atom": -2.388, "structure_is_from": "the Materials Project"}, {"formula": "Cu", "share_of_atoms": 0.042}], "energy_above_that_mixture_meV_per_atom": 49}, "structure": {"cell": {"a": 8.588, "b": 4.071, "c": 8.912, "beta": 103.3}, "sites": [["Sr", "2e", 0.1812, 0.25, 0.2443], ["Cu", "2e", 0.0721, 0.25, 0.5773], ["Sb", "2e", 0.6677, 0.25, 0.158], ["Se", "2e", 0.1061, 0.25, 0.8689], ["Se", "2e", 0.5652, 0.25, 0.8278], ["Se", "2e", 0.7793, 0.25, 0.4837]], "relaxed_in": "r²SCAN+rVV10", "before_relaxation": {"source": "a calculated one from the Alexandria database", "space_group": "P2_1/m", "cell": {"a": 8.708, "b": 4.118, "c": 9.008, "beta": 102.74}, "sites": [["Sr", "2e", 0.1771, 0.25, 0.2439], ["Cu", "2e", 0.0728, 0.25, 0.5773], ["Sb", "2e", 0.6663, 0.25, 0.1577], ["Se", "2e", 0.1093, 0.25, 0.8699], ["Se", "2e", 0.5682, 0.25, 0.8325], ["Se", "2e", 0.7806, 0.25, 0.4857]]}}, "notes_on_the_results": {"notes": ["Through its 7 Se, Sr shares faces with 2 Sr, edges with 2 Sr, 3 Cu and 4 Sb, and corners with 3 Cu and 6 Sb. Through its 4 Se, Cu shares edges with 3 Sr, 2 Cu and 2 Sb, and corners with 3 Sr, 2 Cu (Cu–Se–Cu 107°) and 1 Sb. Through its 6 Se, Sb shares edges with 4 Sr, 2 Cu and 4 Sb, and corners with 6 Sr and 1 Cu.", "The formation energy is relative to fcc Sr (ferromagnetic in r²SCAN+rVV10, unlike the real metal; the moments lower that metal by about 8 meV per Sr atom), fcc Cu, rhombohedral Sb and trigonal Se.", "No moments survive from a start with parallel spins.", "The band gap is indirect, from the zone-boundary point k = (0, 0, 0.5) to the zone-boundary point k = (0.5, 0, 0). The least direct gap lies at a point near k = (0.52, 0, −0.14). Here k is in the reciprocal axes of the conventional cell."]}, "run_times": {"relaxation_and_ground_state": ["The learned potential PET-MAD, first guess at the structure, which DFT may not use (12 atoms): 19 s on 4 vCPUs (AMD EPYC).", "r²SCAN+rVV10 single point, 2 runs (12 atoms, 36 k-points): 12 s and 17 s (spin-polarised) on 4 vCPUs (AMD EPYC).", "r²SCAN+rVV10 single point, 2 runs (12 atoms): 13 s (144 k-points) and 23 s (192 k-points) on 16 vCPUs.", "r²SCAN+rVV10 relaxation (12 atoms, 72 k-points, 7 steps): 19 s on 16 vCPUs (AMD EPYC).", "r²SCAN+rVV10 single point with band energies, 2 runs (12 atoms, 72 k-points): 11 s (bands at 42 k-points) and 20 s (bands at 147 k-points) on 16 vCPUs (AMD EPYC).", "r²SCAN+rVV10 single point with band energies (12 atoms, 72 k-points, bands at 10 k-points): 23 s on 4 vCPUs (AMD EPYC).", "r²SCAN+rVV10+SOC single point with band energies (12 atoms, 36 k-points, bands at 14 k-points): 19 s on 16 vCPUs (AMD EPYC).", "Together these used 33 vCPU-minutes."]}}